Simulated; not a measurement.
{"formula": "Zr6CoPt2", "space_group": "Amm2", "property": "plasma frequency and Fermi velocity", "method": {"name": "r²SCAN", "program": "The DFT code and BoltzTraP2 26.3.1", "known_error": "In our tests on 28 metals, its plasma frequencies missed the measured ones by 13% in the median and were mostly too high, most of all in the magnets Fe and FeSn, at 1.7 and 2.6 times the measured."}, "notes": ["BoltzTraP2 interpolated the bands from 1364 irreducible k-points. The sums over the Fermi surface are at 300 K, without spin–orbit coupling. The plasma frequency is Drude's, unscreened. All electrons are taken to have one mean free path λ, which isn't calculated. Correlations that make electrons heavier are left out.", "The remaining notes are on the crystal's structure and ground state.", "r²SCAN puts the magnetic metals Cr, Fe and Co too low in energy beside many of their compounds, so one that has been made can seem unstable, most of all where that element is among its competing phases."], "structure": {"cell": {"a": 3.436, "b": 13.721, "c": 7.512}, "sites": [["Zr", "2a", 0, 0, 0], ["Zr", "2b", 0.5, 0, 0.3531], ["Zr", "4d", 0, 0.194, 0.3505], ["Zr", "4e", 0.5, 0.1285, 0.6942], ["Co", "2a", 0, 0, 0.6231], ["Pt", "4e", 0.5, 0.1609, 0.0588]], "relaxed_in": "r²SCAN", "starting_structure": "a calculated one from the Alexandria database"}, "values": {"plasma_frequency_eV": 2.6, "rms_fermi_velocity_1e5_m_per_s": 2.35, "resistivity_times_mean_free_path_1e-16_ohm_m2": 19.1, "lowest_plasma_frequency_eV": 1.8, "highest_plasma_frequency_eV": 3.68, "resistivity_times_mean_free_path_along_best_axis_1e-16_ohm_m2": 10.4, "resistivity_times_mean_free_path_along_worst_axis_1e-16_ohm_m2": 33.1}, "ground_state": {"method": "r²SCAN", "program": "dft", "energy_above_hull_meV_per_atom": 65, "magnetic_order": "none"}, "notes_on_the_results": {"notes": ["The plasma frequency is 3.68 eV along a, 1.86 along c and 1.80 along b, with a root mean square of 2.60. On their own k-mesh, these sums have 0.92 states per eV and atom at the Fermi level.", "The resistivity times λ is 10.4 × 10⁻¹⁶ Ω m² along a, 31.8 along c and 33.1 along b, with a harmonic mean of 19.1."]}, "run_times": {"this_property": ["r²SCAN single point with band energies (9 atoms, 256 k-points, bands at 84 k-points): 35 s on 4 vCPUs (AMD EPYC).", "r²SCAN single point with band energies, 7 runs (9 atoms, 256 k-points): from 23 s (bands at 215 k-points) to 41 s (bands at 682 k-points) on 16 vCPUs (AMD EPYC), summing to 3.7 min.", "BoltzTraP2, band interpolation and Boltzmann transport, 4 runs (9 atoms, 10 bands): from 3 s (84 irreducible k-points) to 10 s (1,364 irreducible k-points) on 4 vCPUs (Intel Xeon), summing to 20 s.", "Together these used 63 vCPU-minutes."]}}